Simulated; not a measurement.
{"formula": "Sr4Nb3VO12", "space_group": "Im-3m", "property": "core-level binding energy in X-ray photoemission", "of": {"line": "Nb 3d5/2"}, "method": {"name": "r²SCAN+U (U = 1 eV on V) without the valence electrons' spin–orbit coupling, with a core electron lifted to the Fermi level on one atom in a supercell of 40 atoms, and the valence electrons relaxed (ΔSCF)", "program": "dft", "known_error": "We have set no line with a U against a measurement. Without one, r²SCAN's own energies in crystals with a gap were usually too high, by up to 1.3 eV for a 1s line and 3.8 for others."}, "notes": ["The spins were started in the crystal's antiferromagnetic order.", "The energies are the calculation's own, with no measured line to set their scale. In the supercell, the DFT code's search for a lower state of the electrons was off. Satellites, vibrations and surfaces are left out.", "The remaining notes are on the crystal's structure and ground state.", "r²SCAN+U can choose the wrong magnetic order, or give one to a crystal that really has none."], "caution": "Some of these results are doubtful; see the notes after them.", "values": {"binding_energy_from_the_fermi_level_eV": 205.24, "counted_from": "the Fermi level"}, "structure": {"cell": {"a": 8.025}, "sites": [["Sr", "8c", 0.25, 0.25, 0.25], ["Nb", "6b", 0, 0.5, 0.5], ["V", "2a", 0, 0, 0], ["O", "12d", 0.25, 0, 0.5], ["O", "12e", 0.2548, 0, 0]], "relaxed_in": "r²SCAN+U (U = 1 eV on V)", "starting_structure": "a calculated one from the Alexandria database"}, "ground_state": {"method": "r²SCAN+U", "program": "dft", "energy_above_hull_meV_per_atom": 0, "magnetic_order": "antiferromagnetic", "kind_of_order_is_decided_in_this_method": false}, "notes_on_the_results": {"notes": ["A magnetic oxide or halide that has no gap here may be a false metal, whose orbitals can rearrange throughout the supercell once the hole lowers the symmetry, and so make the hole too cheap. A cell of 80 atoms gives the same cost within 0.1 eV, which shows no sign of such a rearrangement. It doesn't tell whether the real crystal has a gap.", "The remaining notes are on the crystal's structure and ground state.", "The magnetic order is undecided, since the lowest states are too close to rank with confidence.", "The V ions lie on a symmetry axis and, by a rough count from the net moment, may have their d level partly filled. Uniform strains that split it led to no clearly lower state, but no run started from a Jahn–Teller distortion that alternates from ion to ion. So r²SCAN+U could have missed a gap that needs such a distortion, or an order of the orbitals or charges.", "The crystal comes out as a metal with its U, which suits insulators: a U favours moments, and an order of charges or orbitals that would open a gap can be missed."]}, "run_times": {"this_property": ["r²SCAN+U single point (40 atoms, 54 k-points, spin-polarised): 20 s on 16 vCPUs (Intel Xeon).", "r²SCAN+U ΔSCF core-level binding energy from a ground state and a core-hole run, 2 runs (spin-polarised): 3.2 min (80 atoms, 3×3×3 k-mesh) and 3.4 min (40 atoms, 54 k-points) on 16 vCPUs (Intel Xeon).", "r²SCAN single point (40 atoms, 54 k-points, spin-polarised): 27 s on 16 vCPUs (Intel Xeon).", "r²SCAN ΔSCF core-level binding energy from a ground state and a core-hole run (40 atoms, 54 k-points, spin-polarised): 77 s on 16 vCPUs (Intel Xeon).", "Together these used 2.3 vCPU-hours."]}}